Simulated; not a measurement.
{"formula": "C3H10N2O3", "space_group": "P2_1/c", "property": "band gap", "method": {"name": "HSE06, without phonons or spin–orbit coupling, but for the values that name the coupling", "program": "dft", "known_error": "In our tests on crystals of molecules or rare-gas atoms, HSE06's gap was 2 to 4.6 eV narrower than our G₀W₀'s and 3.8 narrower than one measured band gap, though 0.3 above one edge of absorption."}, "notes": ["Coordinates of k are in the reciprocal axes of the conventional cell."], "structure": {"cell": {"a": 7.749, "b": 8.666, "c": 8.059, "beta": 98.96}, "sites": [["C", "4e", 0.1197, 0.009, 0.2475], ["C", "4e", 0.1521, 0.8372, 0.2278], ["C", "4e", 0.3187, 0.0993, 0.4975], ["H", "4e", 0.0116, 0.0205, 0.3185], ["H", "4e", 0.0442, 0.7122, 0.6407], ["H", "4e", 0.0806, 0.0595, 0.1235], ["H", "4e", 0.1593, 0.7231, 0.8473], ["H", "4e", 0.2881, 0.0256, 0.794], ["H", "4e", 0.3206, 0.1762, 0.2576], ["H", "4e", 0.3191, 0.6944, 0.1211], ["H", "4e", 0.3285, 0.6179, 0.5628], ["H", "4e", 0.354, 0.1205, 0.9614], ["H", "4e", 0.4232, 0.6779, 0.7586], ["O", "4e", 0.2535, 0.5003, 0.0846], ["O", "4e", 0.2932, 0.0263, 0.9173], ["O", "4e", 0.4258, 0.2045, 0.5586], ["N", "4e", 0.2705, 0.0954, 0.3274], ["N", "4e", 0.3176, 0.6925, 0.6625]], "relaxed_in": "r²SCAN+rVV10", "starting_structure": "a measured one from the Crystallography Open Database"}, "values": {"band_gap_eV": 6.75, "gap_type": "indirect", "valence_top_at": "zone-boundary point k = (0.5, 0.5, −0.5)", "conduction_bottom_at": "Γ", "least_direct_gap_eV": 6.89, "least_direct_gap_at": "Γ", "band_gap_with_spin_orbit_eV": 6.75}, "ground_state": {"method": "r²SCAN+rVV10", "program": "dft", "energy_above_hull_meV_per_atom": 64, "band_gap_eV": 5.6, "magnetic_order": "none"}, "notes_on_the_results": {"notes": ["Spin–orbit coupling doesn't change the gap in r²SCAN on this structure, and so is taken not to change HSE06's.", "The remaining notes are on the crystal's structure and ground state.", "Its volume ends 6% smaller than in the measured structure from which it began. The calculation leaves out thermal and zero-point expansion."]}, "run_times": {"this_property": ["HSE06 single point with band energies (72 atoms, 12 k-points, bands at 6 k-points): 23 s on 16 vCPUs (AMD EPYC).", "r²SCAN single point, 2 runs (72 atoms): 6 s (3×3×3 k-mesh) and 11 s (90 k-points) on 16 vCPUs (AMD EPYC).", "r²SCAN single point with band energies, 2 runs (72 atoms, 3×3×3 k-mesh): 6 s (bands at 10 k-points) and 12 s (bands at 54 k-points) on 16 vCPUs (AMD EPYC).", "r²SCAN+SOC single point with band energies (72 atoms, 3×3×3 k-mesh, with a search for the band edges over many further k-points): 15 s on 16 vCPUs (AMD EPYC).", "Together these used 19 vCPU-minutes.", "Of these, the runs added for a study of the band edges with spin–orbit coupling (methods run: r²SCAN, r²SCAN+SOC) used 13 vCPU-minutes.", "A calculation may also rest on runs that weren't added for it."]}}